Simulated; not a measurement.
{"formula": "K2AsHF6", "space_group": "P1", "property": "electric field gradients and quadrupole couplings", "method": {"name": "r²SCAN", "program": "dft", "known_error": "In our tests on 74 crystals, 83 quadrupole couplings of various elements lay typically 10% from the measured ones, and within 25% four times in five, though small ones can be far off."}, "notes": ["The gradients are for atoms at rest. Vzz is the tensor's principal value of largest size. A coupling is the size of eQVzz/h, for the isotope's tabulated quadrupole moment Q (Stone, IAEA, INDC(NDS)-0833, 2021). A site's number counts its element's sites in the structure's order.", "Our tests had no ²H.", "The remaining notes are on the crystal's structure and ground state.", "The gap of a halide in r²SCAN is typically 25 to 35% too narrow, by our tests."], "caution": "The crystal's structure or ground state is in some doubt; see the notes after the results.", "structure": {"cell": {"a": 4.95, "b": 6.717, "c": 6.278, "alpha": 66.17, "beta": 66.6, "gamma": 71.34}, "sites": [["K", "1a", 0, 0, 0], ["K", "1a", 0.4536, 0.539, 0.6371], ["As", "1a", 0.2083, 0.2772, 0.3109], ["H", "1a", 0.5748, 0.6553, 0.092], ["F", "1a", 0.0563, 0.3619, 0.6126], ["F", "1a", 0.1641, 0.9981, 0.5073], ["F", "1a", 0.4133, 0.1639, 0.0372], ["F", "1a", 0.3979, 0.6286, 1.0179], ["F", "1a", 0.5659, 0.2257, 0.3426], ["F", "1a", 0.7168, 0.6796, 0.1651]], "relaxed_in": "r²SCAN", "starting_structure": "a calculated one from the Alexandria database"}, "values": {"sites": {"K1": {"Vzz_1e21_V_per_m2": 2.56, "asymmetry": 0.32, "isotope": "39K", "quadrupole_coupling_size_MHz": 3.73, "highest_NQR_line_MHz": 1.89}, "K2": {"Vzz_1e21_V_per_m2": -2.05, "asymmetry": 0.7, "isotope": "39K", "quadrupole_coupling_size_MHz": 2.99, "highest_NQR_line_MHz": 1.61}, "As": {"Vzz_1e21_V_per_m2": -21.3, "asymmetry": 0.21, "Vzz_axis": "at 35° to its shortest bond (to F)", "isotope": "75As", "quadrupole_coupling_size_MHz": 160, "highest_NQR_line_MHz": 80.8}, "H": {"Vzz_1e21_V_per_m2": 1.13, "asymmetry": 0.04, "isotope": "2H", "quadrupole_coupling_size_MHz": 0.078, "highest_NQR_line_MHz": 0.06}, "F1": {"Vzz_1e21_V_per_m2": 8.5, "asymmetry": 0.18}, "F2": {"Vzz_1e21_V_per_m2": 14.6, "asymmetry": 0.06}, "F3": {"Vzz_1e21_V_per_m2": 9.71, "asymmetry": 0.16}, "F4": {"Vzz_1e21_V_per_m2": 6.81, "asymmetry": 0.48}, "F5": {"Vzz_1e21_V_per_m2": 16.8, "asymmetry": 0.05}, "F6": {"Vzz_1e21_V_per_m2": 13.6, "asymmetry": 0.11}}}, "ground_state": {"method": "r²SCAN", "program": "dft", "energy_above_hull_meV_per_atom": 29, "magnetic_order": "none"}, "notes_on_the_results": {"notes": ["By Löwdin's projections, As's p orbital along the axis of Vzz holds 0.73 electrons, and the two across it 0.50 each on average. These counts move charge from anions to cations, so they compare only between sites with like neighbours, and to about 0.03 electron. In our tests such counts followed large changes of a gradient, but not always those of about 10%.", "The remaining notes are on the crystal's structure and ground state.", "The crystal's relaxation moved far from the starting structure.", "Started from a learned potential's guess instead, DFT relaxes the crystal into another form, with space group P1 and 16.17 Å³ per atom, which is 6 meV per atom lower, and which the energy above the hull doesn't count."]}, "run_times": {"this_property": ["r²SCAN single point with electric field gradients (10 atoms, 252 k-points): 16 s on 16 vCPUs (Intel Xeon).", "r²SCAN single point (10 atoms, 252 k-points): 23 s on 16 vCPUs (Intel Xeon).", "Together these used 10 vCPU-minutes."]}}